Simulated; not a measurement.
{"reaction": "BMe3 + H2O → BMe2(OH) + CH4", "what": "Exchange of Me in trimethylborane with H2O, in the gas", "ligands": {"Me": "methyl", "OH": "hydroxo"}, "about": "Each species is calculated as one uncharged molecule in vacuum, in its lowest form found, whatever its form in a real solid, liquid or vapour. Molecules are chosen to fill series, and some have never been made.", "series": ["Exchange of Me in MMe3 with H2O, in the gas", "Exchange of X in BX3 with H2O, in the gas", "Exchange of Me in BMe3 with a co-reactant, in the gas"], "method": {"program": "The DFT code, in Gaussian basis sets, with all electrons and scalar relativity (X2C).", "structures": "Shapes, conformers and spins were searched with the learned potential OrbMol-v2. The lowest few of each spin were then relaxed in PBE0-D3(BJ), which also gave the harmonic vibrations. That used x2c-TZVPPall on C and H, and the energies' basis on other atoms.", "energies": "Single points on those structures, each with a search for lower electronic states, in x2c-TZVPPall (quadruple zeta from K on) with added diffuse functions, and with no counterpoise correction. Open shells are unrestricted, and so is a singlet where that lowers it. Each species has the spin that is lowest in ωB97M-V, which is the main method. ωB97M(2) is a double hybrid.", "CCSD(T)": "On restricted Hartree–Fock orbitals, in x2c-TZVPPall, plus MP2's change on going to x2c-QZVPPall with added diffuse functions. Hf to Hg instead have cc-pwCVTZ-PP and cc-pwCVQZ-PP, with core potentials. The valence is correlated, with any shells just under it, and the rest is frozen. It isn't extrapolated to a complete basis.", "thermal_terms": "An ideal gas at 1 bar, of rigid rotors with PBE0-D3(BJ)'s unscaled harmonic vibrations. The entropy of modes under about 100 cm⁻¹ is damped by Grimme's formula. Only one conformer counts, so entropies and free energies of floppy molecules are rough. All the methods share these terms, and the spin–orbit shift.", "charges_and_bond_orders": "Intrinsic charges and spin populations come from the DFT code's own form of intrinsic atomic orbitals, and bond orders are Wiberg–Mayer indices in similar orbitals.", "spin_orbit_coupling": "Only degenerate radicals' first-order lowering is counted, from their PBE0 orbitals, or for a free atom from the DFT code's built-in PBE atom."}, "check_against_measurements": "On 30 measured exchange enthalpies (nearly all the mean, per ligand, of replacing all of a centre's halides, methyls or hydrides with HF or water), ωB97M-V is off by a mean of 5 kJ/mol (11%), and passes the marks that were set beforehand. Its changes between like molecules are 19% off, and 58 of the 58 clear ones have the right sign. The other methods' mean errors are PBE0-D3(BJ) 15% on 32, r²SCAN-D4 10% on 32, ωB97M(2) 9.7%, CCSD(T) 7.6%. Cases that the two ωB97M functionals were probably fitted to don't count for those.", "check_of_the_search": "Of 139 random reactions that were searched again, with 2.5 times the effort and other random starts, 0 of 263 species and 2 of 32 saddles came out over 4 kJ/mol lower. The largest fall in a barrier was 41 kJ/mol (13%). The reaction enthalpies moved by a mean of 0.1 kJ/mol (0.04%). That leaves out 1 whose repeat hadn't ended.", "products_less_reactants": {"enthalpy_at_298_K_kJ_per_mol": {"ωB97M-V": -134.8, "PBE0-D3(BJ)": -131.0, "r²SCAN-D4": -137.4, "ωB97M(2)": -136.9, "CCSD(T)": -136.2}, "agreement": "The 5 values agree on its sign. They span 6 kJ/mol, or 5% of ωB97M-V's.", "its_parts_kJ_per_mol": {"ωB97M-V electronic energy": -139.6, "spin–orbit shift": 0.0, "PBE0-D3(BJ) zero-point energy": 7.7, "heating to 298 K": -2.9}, "PBE0-D3(BJ)_entropy_at_298_K_J_per_mol_K": -13, "ωB97M-V_Gibbs_energy_at_1_bar_kJ_per_mol": {"298 K": -131, "500 K": -129, "700 K": -126}, "D3(BJ)_dispersion's_part_of_PBE0's_value_kJ_per_mol": 2.4}, "barrier": {"path": "One step, in the reactant's spin, in which one molecule of the co-reactant binds to the centre, and passes a hydrogen to the leaving ligand's donor atom. No other mechanism was searched, and one may be faster. Any complex of the two reactants isn't calculated here. Where a Lewis acid meets a base such as NH3 or H2O, the barrier from their complex can be higher by 100 kJ/mol or more.", "search": "It's the lowest found in 16 tries with the learned potential OrbMol-v2, refined in PBE0-D3(BJ). Only the potential's own saddle, which lies close by, was followed downhill to both sides.", "check_against_measurements": "This kind of step is unchecked, as the check had no such case. A check on 9 measured activation energies (of β-hydride elimination from alkyls of B, Al and Ga, and of the decay of SiH4, Si2H6 and GeH4) missed its marks, as only 5 gave a saddle in PBE0. With ωB97M-V added for such saddles, 9 of the same cases give one, and ωB97M-V is off by a mean of 10 kJ/mol (6.3%), and most on Si2H6, whose saddle lies under its products. Its changes between like molecules are 83% off, and too few are clear for a verdict.", "from_the_separate_reactants_to_the_saddle_without_tunnelling": {"enthalpy_at_298_K_kJ_per_mol": {"ωB97M-V": 88.0, "PBE0-D3(BJ)": 76.0, "r²SCAN-D4": 72.1, "ωB97M(2)": 90.2, "CCSD(T)": 91.0}, "agreement": "The 5 values agree on its sign. They span 19 kJ/mol, or 22% of ωB97M-V's.", "its_parts_kJ_per_mol": {"ωB97M-V electronic energy": 90.6, "spin–orbit shift": 0.0, "PBE0-D3(BJ) zero-point energy": 6.0, "heating to 298 K": -8.6}, "PBE0-D3(BJ)_entropy_at_298_K_J_per_mol_K": -163, "ωB97M-V_Gibbs_energy_at_1_bar_kJ_per_mol": {"298 K": 137, "500 K": 168, "700 K": 198}, "D3(BJ)_dispersion's_part_of_PBE0's_value_kJ_per_mol": -7.7}, "saddle_in_PBE0-D3(BJ)": {"imaginary_wavenumber_cm⁻¹": 1308, "breaking": [{"bond": "O–H", "length_Å": 1.231, "order": 0.35}, {"bond": "B–C", "length_Å": 1.807, "order": 0.6}], "forming": [{"bond": "C–H", "length_Å": 1.384, "order": 0.3}, {"bond": "B–O", "length_Å": 1.608, "order": 0.64}], "moving_hydrogen's_intrinsic_charge_e": 0.4, "centre's_intrinsic_charge_e": 0.34, "atoms_Å": "B 0.000 0.000 0.000; C 1.376 0.198 -0.757; H 2.103 0.745 -0.151; H 1.267 0.730 -1.706; H 1.814 -0.779 -0.983; C -0.039 -0.746 1.401; H 0.619 -0.270 2.133; H -1.037 -0.790 1.851; H 0.315 -1.776 1.284; C -0.816 1.603 0.164; H -0.014 1.940 0.820; H -1.744 1.693 0.736; H -0.832 2.289 -0.687; O -1.072 -0.634 -1.017; H -1.226 0.500 -0.563; H -1.640 -1.241 -0.538"}}, "rates": {"method": "Transition-state theory for this one path, with no tunnelling or recrossing, for a free precursor molecule in 100 Pa of the co-reactant. It's capped where the step or its reverse would outrun the collisions of hard spheres 5 Å across. Where the two bind by over about 90 kJ/mol, most of the precursor can be held as their complex, and reacts more slowly than this. It's the forward rate alone, in the high-pressure limit, so a small molecule at a reactor's pressure can be far slower, and a surface far faster. The rates aren't checked against measurements, and an error of 10 kJ/mol changes one 8-fold at 300 °C. The methods share their entropies, whose error can be tenfold too, and isn't in the spread.", "200 °C": {"log10_of_the_rate_per_s": {"ωB97M-V": -8.1, "PBE0-D3(BJ)": -6.8, "r²SCAN-D4": -6.3, "ωB97M(2)": -8.3, "CCSD(T)": -8.4}, "spread_across_methods_in_powers_of_ten": 2.1, "in_ωB97M-V": {"set_by": "the saddle", "ΔH_kJ_per_mol": 87, "log10_of_the_prefactor_of_exp(−ΔH/RT)_per_s": 1.6}}, "300 °C": {"log10_of_the_rate_per_s": {"ωB97M-V": -6.2, "PBE0-D3(BJ)": -5.1, "r²SCAN-D4": -4.8, "ωB97M(2)": -6.4, "CCSD(T)": -6.5}, "spread_across_methods_in_powers_of_ten": 1.7, "in_ωB97M-V": {"set_by": "the saddle", "ΔH_kJ_per_mol": 87, "log10_of_the_prefactor_of_exp(−ΔH/RT)_per_s": 1.7}}, "400 °C": {"log10_of_the_rate_per_s": {"ωB97M-V": -4.9, "PBE0-D3(BJ)": -4.0, "r²SCAN-D4": -3.7, "ωB97M(2)": -5.1, "CCSD(T)": -5.1}, "spread_across_methods_in_powers_of_ten": 1.5, "in_ωB97M-V": {"set_by": "the saddle", "ΔH_kJ_per_mol": 88, "log10_of_the_prefactor_of_exp(−ΔH/RT)_per_s": 1.9}}}, "species": [{"species": "BMe3", "name": "trimethylborane", "formula": "C3H9B", "spin": "singlet", "starts_relaxed": {"by the learned potential": 16, "by DFT, until clearly higher": 1}, "in_PBE0-D3(BJ)": {"bonds_to_the_centre": [{"ligand": "Me", "count": 3, "distances_Å": {"B–C": 1.568}, "bond_order": 1.03, "relaxed_force_constant_N_per_m": 368, "ligand's_intrinsic_charge_e": -0.14}], "angles_degrees": {"C–B–C": [120]}, "centre's_charge_e": {"intrinsic": 0.41, "Bader": 2.01}, "dipole_moment_D": 0.0, "highest_filled_level_eV": -8.5, "orbital_gap_eV": 8.29, "zero_point_energy_kJ_per_mol": 295.4, "entropy_at_298_K_J_per_mol_K": 322, "strongest_harmonic_infrared_bands_[cm⁻¹,km/mol]": [[985, 27], [1180, 108], [1324, 262], [3081, 29], [3124, 89]], "atoms_Å": "B 0.000 0.000 0.000; C 1.081 -0.205 -1.118; H 1.787 0.635 -1.079; H 0.628 -0.141 -2.113; H 1.655 -1.131 -1.052; C -0.105 -1.022 1.185; H 0.853 -1.059 1.718; H -0.892 -0.817 1.913; H -0.245 -2.036 0.796; C -0.974 1.227 -0.068; H -1.012 1.754 0.891; H -1.993 0.848 -0.220; H -0.764 1.949 -0.860"}}, {"species": "H2O", "name": "water", "formula": "H2O", "smiles": "O", "spin": "singlet"}, {"species": "BMe2(OH)", "name": "hydroxydimethylborane", "formula": "C2H7BO", "spin": "singlet", "starts_relaxed": {"by the learned potential": 24, "by DFT, until clearly higher": 1}, "in_PBE0-D3(BJ)": {"bonds_to_the_centre": [{"ligand": "Me", "count": 2, "distances_Å": {"B–C": 1.569}, "bond_order": 1.0, "relaxed_force_constant_N_per_m": 374, "ligand's_intrinsic_charge_e": -0.15}, {"ligand": "OH", "count": 1, "distances_Å": {"B–O": 1.365}, "bond_order": 1.22, "relaxed_force_constant_N_per_m": 620, "ligand's_intrinsic_charge_e": -0.19}], "angles_degrees": {"C–B–C": [122], "C–B–O": [117, 121]}, "centre's_charge_e": {"intrinsic": 0.5, "Bader": 2.13}, "dipole_moment_D": 1.38, "highest_filled_level_eV": -8.43, "orbital_gap_eV": 8.13, "zero_point_energy_kJ_per_mol": 242.4, "entropy_at_298_K_J_per_mol_K": 312, "strongest_harmonic_infrared_bands_[cm⁻¹,km/mol]": [[612, 69], [994, 97], [1235, 78], [1356, 221], [1367, 208]], "atoms_Å": "B 0.000 0.000 0.000; C 0.692 -0.928 -1.059; H 0.005 -1.689 -1.439; H 1.509 -1.479 -0.580; H 1.110 -0.375 -1.900; C -0.888 -0.577 1.166; H -1.169 0.155 1.928; H -1.814 -0.988 0.748; H -0.393 -1.415 1.666; O 0.201 1.343 -0.131; H -0.232 1.853 0.555"}}, {"species": "CH4", "name": "methane", "formula": "CH4", "smiles": "C", "spin": "singlet"}], "run_times": ["search over shapes, conformers and spins, with the learned potential OrbMol-v2, 4 runs (3 to 13 atoms): 13 to 33 s each on 4 vCPUs (AMD EPYC).", "PBE0-D3(BJ) relaxations and vibrations, in the DFT code, 4 runs (3 to 13 atoms): 7 to 60 s each on 4 vCPUs (AMD EPYC).", "single points in four functionals, with PBE0's charges and bond orders, in the DFT code, 5 runs (3 to 16 atoms): 13 to 106 s each on 4 vCPUs (AMD EPYC).", "CCSD(T) in a triple-zeta basis, and MP2 in a quadruple-zeta one, in the DFT code, 2 runs (11 to 13 atoms): 21 to 28 s each on 8 vCPUs (AMD EPYC).", "CCSD(T) in a triple-zeta basis, and MP2 in a quadruple-zeta one, in the DFT code, 2 runs (3 to 5 atoms): 3 to 5 s each on 4 vCPUs (AMD EPYC).", "search for the saddle point, with the learned potential OrbMol-v2 (16 atoms): 188 s on 4 vCPUs (AMD EPYC).", "PBE0-D3(BJ) saddle search and vibrations, in the DFT code (16 atoms): 83 s on 4 vCPUs (AMD EPYC).", "CCSD(T) in a triple-zeta basis, and MP2 in a quadruple-zeta one, in the DFT code (16 atoms): 50 s on 16 vCPUs (AMD EPYC)."]}